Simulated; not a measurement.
{"formula": "CaMnAl9", "space_group": "P6_3/mmc", "property": "electric field gradients and quadrupole couplings", "method": {"name": "r²SCAN", "program": "dft", "known_error": "In our tests on 74 crystals, none a known magnet or with a U, 83 quadrupole couplings lay typically 10% from the measured ones, but small ones can be far off, and in four salts with nearly degenerate d orbitals Fe's Mössbauer splittings were mostly 1.6 to 3 times too large."}, "notes": ["The gradients are for atoms at rest. Vzz is the tensor's principal value of largest size. A coupling is the size of eQVzz/h, for the isotope's tabulated quadrupole moment Q (Stone, IAEA, INDC(NDS)-0833, 2021). A site's number counts its element's sites in the structure's order.", "The remaining notes are on the crystal's structure and ground state.", "r²SCAN can give a metal moments that are too large, or that the real one lacks, and can choose the wrong order."], "caution": "Some of these results are doubtful; see the notes after them.", "values": {"sites": {"Ca": {"Vzz_1e21_V_per_m2": -0.87, "asymmetry": 0.0, "isotope": "43Ca", "quadrupole_coupling_size_MHz": 0.862, "highest_NQR_line_MHz": 0.185}, "Mn": {"Vzz_1e21_V_per_m2": -2.73, "asymmetry": 0.0, "isotope": "55Mn", "quadrupole_coupling_size_MHz": 21.8, "highest_NQR_line_MHz": 6.55}, "Al1": {"Vzz_1e21_V_per_m2": 1.94, "asymmetry": 0.99, "isotope": "27Al", "quadrupole_coupling_size_MHz": 6.88, "highest_NQR_line_MHz": 1.82}, "Al2": {"Vzz_1e21_V_per_m2": -2.56, "asymmetry": 0.33, "Vzz_axis": "towards a neighbouring Mn", "isotope": "27Al", "quadrupole_coupling_size_MHz": 9.09, "highest_NQR_line_MHz": 2.67}}}, "structure": {"cell": {"a": 7.397, "c": 8.27}, "sites": [["Ca", "2b", 0, 0, 0.25], ["Mn", "2c", "1/3", "2/3", 0.25], ["Al", "6h", 0.5295, 0.059, 0.25], ["Al", "12k", 0.2084, 0.4168, 0.022]], "relaxed_in": "r²SCAN", "starting_structure": "a guess, made by putting other elements into another crystal's structure, and relaxing or resizing it with learned potentials"}, "ground_state": {"method": "r²SCAN", "program": "dft", "energy_above_hull_meV_per_atom": 55, "magnetic_order": "antiferromagnetic"}, "notes_on_the_results": {"notes": ["By Löwdin's projections, Al1's p orbital along the axis of Vzz holds 0.65 electrons, and the two across it 0.71 each on average; Al2's p orbital along the axis of Vzz holds 0.82 electrons, and the two across it 0.69 each on average. These counts move charge from anions to cations, so they compare only between sites with like neighbours, and to about 0.03 electron. In our tests an imbalance of under 0.2 electron followed the gradient poorly.", "At Ca and Mn, a coarser mesh of k-points may change the gradient by up to a quarter, or by 0.04 × 10²¹ V/m² where it is small.", "The gradients are those of the magnetic state, whose order, uneven filling of the orbitals or slight distortion can give a site a gradient or an asymmetry that the structure's symmetry forbids. Where it makes a site's atoms differ, the largest is given. Vzz runs from −2.56 to −1.86 at Al2. An NQR line leaves out the hyperfine field of that order, which would split it.", "Where the asymmetry is near 1, Vzz's sign and axis say little.", "The remaining notes are on the crystal's structure and ground state.", "In its magnetic order, a distortion shifts atoms by up to 0.07 Å, which is averaged out in the structure that is given."]}, "run_times": {"this_property": ["r²SCAN single point with electric field gradients, 2 runs (44 atoms, spin-polarised): 55 s (72 k-points) and 92 s (196 k-points) on 16 vCPUs (AMD EPYC).", "r²SCAN single point (44 atoms, 144 k-points, spin-polarised): 74 s on 16 vCPUs (AMD EPYC).", "Together these used 59 vCPU-minutes."]}}